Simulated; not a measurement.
{"formula": "Ti5Sn2Sb", "space_group": "Pbam", "property": "Mössbauer parameters", "of": {"nucleus": "121Sb"}, "method": {"name": "r²SCAN", "program": "dft", "known_error": "In our tests its isomer shifts missed 16 measured ones by 0.5 mm/s on average, and its quadrupole couplings missed 83 measured ones of various elements, three of them Sb's, by 10% in the median."}, "notes": ["The parameters are for atoms at rest. Velocities are for the γ ray of 37.13 keV. The coupling is eQVzz, for the ground level's tabulated quadrupole moment Q of −543 mb (Stone, IAEA, INDC(NDS)-0833, 2021).", "The hyperfine field rests on the calculated magnetic order, leaves out its orbital and dipolar parts, and isn't given as a value. At Sb in Pd₂MnSb it was 15% too large (Phys. Rev. C 13, OSTI 7362589).", "The isomer shift is against InSb, from the density at the nucleus by a straight line that is fitted to the measured shifts of 16 sites. In our tests that line put InSb itself at +0.47 mm/s, and not at zero. How well it ranks similar crystals hasn't been tested.", "Spin–orbit coupling is left out, which can move the gradients at and beside Sn and Sb. In our tests it moved some heavy elements' by next to nothing, and Bi's in Bi₂Se₃ by over half.", "The gradients are those of the magnetic state, whose order, uneven filling of the orbitals or slight distortion can give a site a gradient or an asymmetry that the structure's symmetry forbids.", "The remaining notes are on the crystal's structure and ground state.", "r²SCAN can give a metal moments that are too large, or that the real one lacks, and can choose the wrong order."], "caution": "The crystal's structure or ground state is in some doubt; see the notes after the results.", "values": {"sites": {"Sb": {"isomer_shift_mm_per_s": 1.94, "quadrupole_coupling_mm_per_s": 7.16, "Vzz_1e21_V_per_m2": -16.3, "asymmetry": 0.58, "Vzz_axis": "along c", "contact_hyperfine_field_T": null}}}, "structure": {"cell": {"a": 5.772, "b": 11.014, "c": 4.71}, "sites": [["Ti", "2a", 0, 0, 0], ["Ti", "4g", 0.1688, 0.2357, 0], ["Ti", "4h", 0.1383, 0.6002, 0.5], ["Sn", "4h", 0.1168, 0.8527, 0.5], ["Sb", "2c", 0, 0.5, 0]], "relaxed_in": "r²SCAN", "starting_structure": "a calculated one from the Alexandria database"}, "ground_state": {"method": "r²SCAN", "program": "dft", "energy_above_hull_meV_per_atom": 90, "magnetic_order": "ferromagnetic", "kind_of_order_is_decided_in_this_method": false}, "notes_on_the_results": {"notes": ["At Sb the calculation gives a contact hyperfine field of −7.5 T, counted as positive along the crystal's net spin moment.", "By Löwdin's projections, Sb's valence shell holds 1.52 s and 3.77 p electrons, of which the p orbital along the axis of Vzz holds 1.27 electrons, and the two across it 1.25 each on average. These counts move charge from anions to cations, so they compare only between sites with like neighbours, and to about 0.03 electron. In our tests an imbalance of under 0.2 electron followed the gradient poorly. In a few test crystals an s electron was worth about −19 mm/s of shift, and a p electron +1.", "The remaining notes are on the crystal's structure and ground state.", "The magnetic order is undecided, since the lowest states are too close to rank with confidence."]}, "run_times": {"this_property": ["r²SCAN single point with electric field gradients, 2 runs (16 atoms, spin-polarised): 59 s (336 k-points) and 94 s (660 k-points) on 16 vCPUs (AMD EPYC).", "r²SCAN single point (16 atoms, 336 k-points, spin-polarised): 62 s on 16 vCPUs (AMD EPYC).", "Together these used 57 vCPU-minutes."]}}